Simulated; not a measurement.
{"material": "amorphous SiO₂/largely crystalline HfO₂ with an oxide layer of In, at 3.6×10¹⁴ cations/cm²", "family": "thinner and thicker dipole layers between amorphous silica and largely crystalline hafnia", "design": {"dopant": "In", "codopant": null, "share": 50, "cations": 4}, "added_cations_1e14_per_cm2": {"In": 3.63}, "method": "Learned potentials made this structure. NEP89 quenched the two films, and PET-MAD relaxed them, and then, with every mass set to 25 u, melted the middle of the stack at 5000 K, held it at 3200 K for 4.5 ps, cooled it to 1400 K in 9 ps and then to 100 K, and relaxed it. r²SCAN at 500 eV (PAW, Γ point, dipole correction) then relaxed it for up to 12 steps, towards 0.12 eV/Å. Atoms tagged 0 stayed where the potentials put them, and those tagged 2 moved as one body. The undoped stacks' and crystalline oxides' values were calculated beforehand in the DFT code, with the same PAW files. A threshold shift is the vacuum step of a blank, which is the same stack with a layer of HfO₂, less this stack's. The blank's layer has as many cations as this one. What HSE06 adds to the blank is taken from a blank with eight. No cell was tested for whether bonds still join the silica to the hafnia.", "check_against_measurements": "At this dose the method failed its check. With La, Al and Y, mean shifts from the blank were 0.165 V off, where predicting no shift gives 0.166, though the three came out in the measured order. From the stack with no layer, which wasn't the check's zero, they were 0.05 V off. The measured values were interpolated or scaled from other doses, and the other elements and quantities are unchecked at this one. No measured shift was compared for In.", "limits": "There is no silicon channel, gate metal or fixed charge, and the layer was put at the interface by hand. The potentials have no explicit long-range electrostatics. PET-MAD's energies favour large dipoles more than r²SCAN's do, so it probably exaggerates differences between layers. The slab's free faces can set its gap. The melt's height is fixed by an assumed volume for each oxide, which the added thickness mostly repeats.", "note": "This is one small glass. Its step scatters from glass to glass by 0.6 to 1.2 V, depending on the layer, so only the mean of many is a prediction. A state's shares are as the DFT code divides it among the atoms, and another division would give other shares.", "zero_of_the_shifts": "The blank only adds HfO₂ to HfO₂, which should shift nothing, yet its vacuum step lies 0.21 ± 0.05 V from that of the stack with no layer, for an unknown cause. So the zero of these shifts is unsure by about that much, and those from the blank were mostly more negative than the measured ones. This layer's mean shift is negative from the blank and positive from the stack with no layer, so the calculation doesn't show which way it moves a threshold.", "threshold_shift_of_all_cells_V": {"mean": -0.152, "standard_error": 0.062, "cells": 127, "mean_from_the_stack_with_no_layer": 0.06}, "r2SCAN": {"vacuum_step_hafnia_less_silica_eV": -0.917, "slab_gap_eV": 3.102, "highest_filled_state_shares": {"O": 0.96, "Si": 0.0, "Hf": 0.04, "In": 0.0}, "lowest_empty_state_shares": {"O": 0.52, "Si": 0.03, "Hf": 0.06, "In": 0.38}, "threshold_shift_V": -0.615, "largest_force_left_eV_per_angstrom": 0.094, "dopants": {"In": {"effective_coordination_number": 4.72, "oxygen_bond_angstrom": 2.134, "share_of_its_oxygens_on_Si": 0.57, "share_of_its_oxygens_on_Hf": 0.57}}, "Si_O_Si_bridges": 42, "oxygens_on_one_Si": 12, "O_O_bonds": 0}, "structure_from_the_learned_potentials": {"cell_angstrom": [10.5, 10.5, 28.0], "elements": "O O O O O O Si O Si Si Si O O O O O Si Si Si O O O O O O Si Si Si O O O Si O O O O Si O O O O Si O O O O Si Si O O Si Si O O Si O O O O O Si Si Si Si O O O Si O O O Si O O Hf O O Hf Hf Hf O O O Hf O O O O Hf O O O Hf O O Hf O O O O Hf O Hf O O Hf O O O O O O Hf Hf Hf O Hf Hf O O O Hf Hf O Hf O O O Hf O Hf O O O O O O O O Hf Hf O O Hf O O In O O O In In O In", "tags": "0100011001001011101011011001110111101000011011110111000011000001101010102222111211211221221221212221112212222111221111111222111212112121212222111111111111", "positions_angstrom": [[2.609, 7.785, 8.428], [4.968, 7.478, 10.889], [5.663, 5.964, 8.645], [4.306, 8.141, 6.48], [8.296, 1.01, 6.316], [7.223, 8.771, 11.727], [8.878, 1.359, 13.891], [8.242, 5.737, 7.64], [5.286, 4.387, 8.579], [8.055, 6.279, 13.582], [10.488, 8.053, 6.594], [6.395, 3.799, 7.569], [2.427, 3.457, 9.967], [2.153, 3.563, 5.86], [5.12, 3.783, 10.063], [1.027, 9.708, 9.792], [10.038, 4.018, 12.454], [8.825, 5.439, 6.153], [1.351, 8.198, 9.327], [3.838, 4.085, 7.917], [4.166, 1.378, 9.809], [3.271, 6.145, 12.434], [0.274, 1.742, 6.15], [9.937, 0.487, 14.791], [6.42, 0.372, 10.651], [6.728, 1.001, 6.646], [0.624, 3.317, 6.394], [2.98, 8.985, 14.174], [7.517, 6.908, 10.009], [9.123, 10.379, 10.679], [6.477, 1.127, 8.274], [5.451, 0.485, 9.352], [0.828, 4.48, 13.398], [9.667, 2.518, 13.022], [3.822, 2.858, 12.112], [6.797, 8.0, 7.664], [0.853, 3.301, 9.642], [1.538, 8.068, 6.076], [9.853, 0.628, 8.344], [2.889, 5.972, 6.404], [6.051, 10.086, 6.223], [3.49, 7.548, 11.592], [0.542, 1.777, 10.136], [4.785, 4.361, 5.5], [3.445, 10.328, 14.923], [10.469, 4.103, 10.839], [3.838, 2.829, 10.516], [10.383, 0.35, 9.799], [9.567, 6.902, 5.856], [5.928, 3.812, 14.28], [7.698, 10.27, 11.45], [6.573, 7.383, 11.267], [9.976, 4.324, 5.824], [4.895, 9.647, 8.544], [7.15, 6.618, 8.457], [6.222, 2.207, 5.663], [8.831, 5.003, 12.856], [2.056, 7.614, 10.743], [7.487, 4.775, 5.39], [0.604, 3.731, 7.948], [3.409, 4.463, 6.383], [5.507, 8.925, 7.226], [6.265, 3.812, 5.949], [6.646, 3.041, 15.454], [3.609, 8.781, 12.66], [0.049, 7.833, 8.245], [7.445, 6.094, 15.05], [2.859, 7.511, 6.844], [6.739, 6.417, 12.556], [9.984, 9.557, 6.245], [8.004, 0.448, 12.875], [9.77, 0.587, 6.737], [8.875, 3.535, 20.595], [1.882, 8.786, 20.602], [7.125, 10.2, 21.081], [3.625, 1.14, 22.61], [0.283, 2.162, 18.59], [3.53, 0.54, 16.838], [1.995, 3.352, 18.505], [5.377, 2.287, 22.183], [3.02, 4.893, 14.84], [7.473, 3.878, 16.601], [3.63, 8.831, 22.561], [0.112, 0.689, 17.192], [0.608, 6.838, 15.593], [1.878, 6.064, 20.793], [7.128, 6.391, 22.605], [8.825, 1.583, 17.199], [7.127, 4.95, 21.079], [1.878, 3.536, 20.598], [1.773, 1.976, 16.438], [5.38, 3.533, 20.596], [3.626, 10.199, 21.084], [6.939, 2.134, 18.776], [8.877, 8.784, 20.599], [6.948, 5.949, 16.997], [0.128, 6.39, 22.607], [5.376, 0.813, 20.795], [7.127, 1.141, 22.605], [6.989, 7.436, 18.629], [0.154, 5.854, 17.267], [0.036, 4.656, 18.985], [8.876, 2.288, 22.18], [3.628, 3.582, 22.555], [3.33, 7.592, 15.017], [1.879, 7.535, 22.185], [1.877, 0.814, 20.794], [0.126, 1.142, 22.608], [3.629, 6.389, 22.606], [1.797, 9.922, 16.949], [3.347, 7.424, 18.125], [3.659, 4.538, 19.078], [0.127, 10.201, 21.083], [3.627, 4.95, 21.079], [8.858, 8.339, 18.507], [1.375, 8.715, 13.854], [5.339, 3.463, 18.436], [3.698, 6.196, 16.497], [7.153, 4.711, 18.888], [7.217, 9.892, 18.878], [5.426, 7.304, 16.713], [5.378, 7.536, 22.181], [1.877, 2.287, 22.183], [0.126, 8.832, 22.558], [5.295, 8.524, 18.377], [3.595, 9.94, 18.877], [10.072, 4.034, 16.528], [8.877, 0.811, 20.793], [1.855, 8.726, 18.577], [5.375, 8.784, 20.596], [7.035, 0.749, 17.415], [5.348, 10.056, 17.028], [5.378, 6.062, 20.79], [7.706, 1.94, 14.865], [7.125, 8.833, 22.555], [9.201, 9.416, 16.795], [7.127, 3.584, 22.557], [0.312, 7.441, 18.591], [0.124, 3.583, 22.554], [0.127, 4.951, 21.08], [8.878, 7.536, 22.184], [8.878, 6.063, 20.793], [0.093, 9.993, 18.93], [8.879, 3.334, 18.311], [5.649, 2.1, 16.442], [2.051, 4.904, 17.141], [10.016, 8.741, 14.903], [8.836, 6.639, 17.296], [9.097, 7.523, 13.557], [5.101, 4.826, 16.935], [1.679, 6.461, 13.856], [1.298, 3.647, 15.31], [3.664, 2.146, 18.198], [4.326, 4.437, 13.253]]}, "structure_after_r2SCAN": {"cell_angstrom": [10.5, 10.5, 28.0], "elements": "O O O O O O Si O Si Si Si O O O O O Si Si Si O O O O O O Si Si Si O O O Si O O O O Si O O O O Si O O O O Si Si O O Si Si O O Si O O O O O Si Si Si Si O O O Si O O O Si O O Hf O O Hf Hf Hf O O O Hf O O O O Hf O O O Hf O O Hf O O O O Hf O Hf O O Hf O O O O O O Hf Hf Hf O Hf Hf O O O Hf Hf O Hf O O O Hf O Hf O O O O O O O O Hf Hf O O Hf O O In O O O In In O In", "tags": "0100011001001011101011011001110111101000011011110111000011000001101010102222111211211221221221212221112212222111221111111222111212112121212222111111111111", "positions_angstrom": [[2.609, 7.785, 8.428], [4.888, 7.441, 10.67], [5.663, 5.964, 8.645], [4.306, 8.141, 6.48], [8.296, 1.01, 6.316], [7.047, 8.728, 11.643], [8.856, 1.259, 13.775], [8.242, 5.737, 7.64], [5.286, 4.387, 8.579], [7.914, 6.174, 13.358], [10.488, 8.053, 6.594], [6.395, 3.799, 7.569], [2.385, 3.423, 9.92], [2.153, 3.563, 5.86], [5.082, 3.775, 10.059], [1.038, 9.682, 9.784], [9.907, 3.946, 12.279], [8.825, 5.439, 6.153], [1.322, 8.169, 9.307], [3.838, 4.085, 7.917], [4.142, 1.369, 9.733], [3.281, 6.036, 12.217], [0.274, 1.742, 6.15], [9.98, 0.462, 14.651], [6.411, 0.404, 10.642], [6.728, 1.001, 6.646], [0.624, 3.317, 6.394], [2.86, 8.888, 13.94], [7.529, 6.894, 9.992], [9.078, 10.251, 10.585], [6.477, 1.127, 8.274], [5.444, 0.486, 9.341], [0.712, 4.403, 13.175], [9.534, 2.454, 12.875], [3.751, 2.778, 12.056], [6.797, 8.0, 7.664], [0.816, 3.244, 9.599], [1.538, 8.068, 6.076], [9.853, 0.628, 8.344], [2.889, 5.972, 6.404], [6.051, 10.086, 6.223], [3.44, 7.455, 11.418], [0.528, 1.724, 10.156], [4.785, 4.361, 5.5], [3.324, 10.245, 14.642], [10.348, 4.052, 10.683], [3.791, 2.793, 10.469], [10.37, 0.3, 9.793], [9.567, 6.902, 5.856], [5.998, 3.638, 13.934], [7.66, 10.174, 11.376], [6.453, 7.337, 11.152], [9.976, 4.324, 5.824], [4.895, 9.647, 8.544], [7.15, 6.618, 8.457], [6.222, 2.207, 5.663], [8.683, 4.917, 12.618], [1.938, 7.484, 10.684], [7.487, 4.775, 5.39], [0.604, 3.731, 7.948], [3.409, 4.463, 6.383], [5.507, 8.925, 7.226], [6.265, 3.812, 5.949], [6.571, 2.893, 15.194], [3.561, 8.688, 12.464], [0.049, 7.833, 8.245], [7.328, 5.952, 14.816], [2.859, 7.511, 6.844], [6.538, 6.299, 12.392], [9.984, 9.557, 6.245], [8.06, 0.237, 12.817], [9.77, 0.587, 6.737], [8.748, 3.348, 20.247], [1.756, 8.599, 20.254], [6.999, 10.013, 20.732], [3.499, 0.953, 22.261], [0.214, 1.985, 18.289], [3.425, 0.388, 16.57], [1.883, 3.194, 18.163], [5.25, 2.1, 21.835], [2.981, 4.777, 14.558], [7.413, 3.722, 16.325], [3.504, 8.644, 22.212], [0.032, 0.543, 16.867], [0.456, 6.699, 15.25], [1.752, 5.877, 20.444], [7.002, 6.204, 22.256], [8.74, 1.389, 16.99], [7.0, 4.762, 20.73], [1.751, 3.349, 20.249], [1.725, 1.848, 16.165], [5.254, 3.346, 20.248], [3.5, 10.012, 20.735], [6.798, 1.947, 18.443], [8.75, 8.597, 20.25], [6.833, 5.794, 16.749], [0.002, 6.203, 22.258], [5.249, 0.625, 20.446], [7.001, 0.954, 22.256], [6.883, 7.273, 18.334], [0.012, 5.662, 16.902], [-0.097, 4.485, 18.635], [8.75, 2.1, 21.832], [3.502, 3.395, 22.206], [3.178, 7.492, 14.793], [1.753, 7.348, 21.836], [1.751, 0.627, 20.446], [0.0, 0.955, 22.259], [3.503, 6.202, 22.257], [1.684, 9.751, 16.623], [3.251, 7.262, 17.842], [3.544, 4.4, 18.713], [0.001, 10.014, 20.734], [3.501, 4.762, 20.73], [8.763, 8.18, 18.166], [1.266, 8.616, 13.558], [5.221, 3.28, 18.108], [3.605, 6.03, 16.237], [7.023, 4.539, 18.574], [7.094, 9.72, 18.519], [5.32, 7.146, 16.413], [5.252, 7.349, 21.832], [1.751, 2.1, 21.834], [0.0, 8.645, 22.21], [5.205, 8.381, 18.05], [3.475, 9.779, 18.533], [10.002, 3.817, 16.18], [8.751, 0.624, 20.444], [1.736, 8.538, 18.236], [5.249, 8.597, 20.247], [6.927, 0.59, 17.056], [5.238, 9.907, 16.691], [5.252, 5.874, 20.442], [7.613, 1.704, 14.737], [6.998, 8.646, 22.206], [9.059, 9.255, 16.44], [7.001, 3.397, 22.208], [0.22, 7.248, 18.219], [-0.002, 3.396, 22.205], [0.001, 4.764, 20.731], [8.752, 7.349, 21.835], [8.752, 5.876, 20.444], [-0.042, 9.789, 18.586], [8.777, 3.141, 18.018], [5.519, 1.988, 16.14], [1.931, 4.772, 16.81], [9.934, 8.592, 14.615], [8.722, 6.475, 16.993], [8.901, 7.448, 13.286], [5.017, 4.648, 16.591], [1.633, 6.337, 13.583], [1.273, 3.482, 14.994], [3.561, 1.981, 17.926], [4.399, 4.42, 13.039]]}, "run_times": ["melt and quench of 2 cells with the learned potential PET-MAD, 64 runs (154 atoms): 1,990 to 5,156 s each on 4 vCPUs (AMD EPYC, Intel Xeon).", "r²SCAN relaxation, 127 runs (154 atoms): 94 to 569 s each on 16 vCPUs (AMD EPYC, Intel Xeon).", "HSE06 single point, 4 runs (154 atoms): 332 to 412 s each on 16 vCPUs (AMD EPYC)."]}